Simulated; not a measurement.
{"formula": "CsRbZrCl6", "space_group": "P-31c", "property": "band gap", "method": {"name": "HSE06, without phonons or spin–orbit coupling, but for the values that name the coupling", "program": "dft"}, "values": {"band_gap_eV": 5.07, "gap_type": "direct", "valence_top_at": "Γ", "conduction_bottom_at": "Γ", "least_direct_gap_eV": 5.07, "band_gap_with_spin_orbit_eV": 5.04}, "structure": {"cell": {"a": 7.959, "c": 11.674}, "sites": [["Cs", "2b", 0, 0, 0], ["Rb", "2c", "1/3", "2/3", 0.25], ["Zr", "2d", "2/3", "1/3", 0.25], ["Cl", "12i", 0.0748, 0.4159, 0.6282]], "relaxed_in": "r²SCAN+rVV10", "starting_structure": "a calculated one from the Alexandria database"}, "ground_state": {"method": "r²SCAN+rVV10", "program": "dft", "energy_above_hull_meV_per_atom": 90, "band_gap_eV": 4.15, "magnetic_order": "none"}, "notes_on_the_results": {"notes": ["The gap with spin–orbit coupling is HSE06's, less the 0.03 eV that the coupling takes from the gap in r²SCAN on this structure."], "on_the_method": {"known_error": "In our tests on ten ionic halides to which it gave 4 to 6 eV, HSE06 was 1.1 to 2.6 eV narrower than the measured band gap."}}, "run_times": {"this_property": ["HSE06 single point with band energies (18 atoms, 12 k-points, bands at 4 k-points): 52 s on 16 vCPUs (Intel Xeon).", "r²SCAN single point, 2 runs (18 atoms): 13 s (18 k-points) and 25 s (81 k-points) on 4 vCPUs (Intel Xeon).", "r²SCAN single point with band energies (18 atoms, 18 k-points, bands at 32 k-points): 18 s on 16 vCPUs (Intel Xeon).", "r²SCAN single point with band energies (18 atoms, 18 k-points, bands at 11 k-points): 22 s on 4 vCPUs (Intel Xeon).", "r²SCAN+SOC single point with band energies (18 atoms, 18 k-points, with a search for the band edges over many further k-points): 21 s on 16 vCPUs (Intel Xeon).", "Together these used 28 vCPU-minutes.", "Of these, the runs added for a study of the band edges with spin–orbit coupling (methods run: r²SCAN, r²SCAN+SOC) used 14 vCPU-minutes.", "A calculation may also rest on runs that weren't added for it."]}}